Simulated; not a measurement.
{"formula": "GaN", "space_group": "P6_3mc", "property": "point defect", "of": {"defect": "Be on Ga's site"}, "method": {"name": "HSE06 supercell at one k-point, with the atoms relaxed from where r²SCAN left them after a search in PBEsol, and corrected for its size, with r²SCAN's changes of energy in a larger supercell of 140 atoms", "program": "VASP 6.6.1, with our DFT code for the band gap and the permittivities, and pydefect 0.10.1 for the correction", "known_error": "Only two deep acceptors' levels were checked, which were 0.06 and 0.13 eV deeper than measured; those tests had no larger supercell and no relaxation in the hybrid. This method failed a later check on impurities of many sorts, though it would have passed without the cases in Ge. It missed 11 of 52 measured levels, and we allowed at most a fifth. With each missed one put at a band edge, it was off by 17% of the gap on average, and a guess of mid-gap by 24%. That leaves out 54 more, which it hadn't settled or hadn't been run for. Of the 33 in hosts other than Ge it missed 2, and was off by 9%, against that guess's 24%."}, "notes": ["Charges from +1 to −1 were calculated, in a supercell of 72 atoms whose images lie 9.5 Å apart. There, at one mean-value k-point, away from Γ, VASP relaxed ten defect structures with PBEsol, and then, with r²SCAN, the best at each charge that the defect held. A relaxation stops, often at its first step in the second functional, once it is predicted to gain under 4 meV more in the first or 8 meV in the second, and that gain is counted. One that runs out of steps may have up to 50 meV left. The size correction (after Kumagai and Oba) uses a static permittivity of 9.6 to 10.6 by axis.", "Only the nearest neighbours are listed, so longer bonds may be left out.", "The remaining notes are on the crystal's structure and ground state.", "The gap in r²SCAN is typically 20 to 30% too narrow, by our tests."], "caution": "Some of these results are doubtful; see the notes after them.", "structure": {"cell": {"a": 3.183, "c": 5.183}, "sites": [["Ga", "2b", "1/3", "2/3", 0], ["N", "2b", "1/3", "2/3", 0.3768]], "relaxed_in": "r²SCAN", "starting_structure": "a calculated one from the Materials Project"}, "values": {"host_band_gap_eV": 3.2, "stable_charges": [0, -1], "transition_levels": [{"charges": "0/-1", "above_valence_band_eV": null, "below_conduction_band_eV": null}]}, "ground_state": {"method": "r²SCAN", "program": "our DFT code", "energy_above_hull_meV_per_atom": 0, "magnetic_order": "none"}, "notes_on_the_results": {"notes": ["VASP then relaxed the perfect cell and three of the defect's structures in HSE06, on the same lattice. The perfect cell's atoms hardly moved. The valence-band top is the perfect cell's highest level, moved by r²SCAN's step from its k-point to the true top, and the gap of 3.2 eV is HSE06's by our DFT code.", "A carrier is widely spread in the hybrid. In so small a cell its exchange with itself and the size correction then make its level too deep, so that isn't settled. In our tests such acceptors came out 0.15 to 0.35 eV deeper than measured.", "With r²SCAN, VASP also relaxed the states that are stable or nearly so in a larger supercell, of 140 atoms whose images lie 12.2 Å apart, and corrected them likewise. That changed their energies by 0.00 eV at 0 and −0.04 eV at −1. HSE06 wasn't run in that cell, and its energies at those charges are given the same changes.", "As the Fermi level rises through the gap, the defect's charge goes from 0 to −1. (0/−1) isn't settled, and came out 0.30 eV above the valence-band top and 2.89 eV below the conduction-band bottom. No positive state was found to be stable in the gap.", "Counting from the valence-band top, the study from r²SCAN's energies, in the same gap, has (0/−1) shallow, about 0.14 eV from the valence-band top by a hydrogen-like model.", "At a charge of −1, it has 4 N at 1.83 Å, where Ga had 4 N at 1.95 Å. At a charge of 0, with one unpaired electron and 38% of the atoms' spin on five N, it has 4 N at 1.80 to 1.86 Å, where Ga had 4 N at 1.95 Å.", "At a charge of +1 it can rearrange, but the best such structure that was found misses being stable by 0.69 eV where it comes nearest: it has 4 N at 1.70 to 1.79 Å, where Ga had 4 N at 1.95 Å, and lies 0.3 Å off the site, and 2 N atoms have moved 0.7 to 0.8 Å off their sites.", "The defect's own relaxation in HSE06 gained 0.02 eV at +1, 0.02 eV at 0 and 0.01 eV at −1. At a charge of 0 a carrier has a wide orbital, which in so small a cell gains up to 0.16 eV too much by exchange with itself, so it may be bound that much less.", "The following capture's numbers are only for information, and aren't settled, since its level isn't. At a charge of 0 the defect can capture an electron from the conduction-band bottom, which frees 2.89 eV. The atoms then move, by 0.4 amu^½ Å in mass-weighted distance, and give 0.18 eV to phonons, so the emission peaks at 2.71 eV. Of that relaxation, 0.14 eV is the correction for the cell's size, mostly for the ions' polarisation beyond it. The motion and its forces are only those within the cell. They relax too little within the cell for the phonons' energy to be told from noise, but by a classical estimate the band is 0.23 eV wide at half its height at 300 K. As it came, that energy is 71 meV, for a Huang–Rhys factor of 2.5, which is only for information. The two states' parabolas cross 10.2 eV up, which is the classical barrier to capture without light. Any error in HSE06's gap passes into these energies.", "HSE06 often makes so wide a gap too narrow, by a few tenths of an eV or, in the widest, by over 2 eV, so levels may lie further from one edge or both than is given, and one just inside the true gap may be missed."]}, "run_times": {"this_property": ["Our DFT code, r²SCAN single point (4 atoms, 245 k-points): 5 s on 4 vCPUs (AMD EPYC).", "Our DFT code, HSE06 single point (4 atoms, 245 k-points): 9 s on 16 vCPUs (AMD EPYC).", "Our DFT code, r²SCAN single point with band energies (4 atoms, 486 k-points, bands at 4 k-points): 3 s on 4 vCPUs (AMD EPYC).", "Our DFT code, r²SCAN DFPT Γ-point phonons, permittivity and Born charges with their ground state (4 atoms, 486 k-points, 486-point k-mesh for the density and further k-points of its own for the field's response): 17 s on 4 vCPUs (AMD EPYC).", "pydefect, finite-size charge corrections, 16 runs: 2 to 3 s each on 4 vCPUs, summing to 34 s.", "Its runs, timed or not, include those on the perfect crystal, and the semilocal search for the defect's structures."]}}